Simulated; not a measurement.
{"material": "amorphous Zn₃₇In₃₅Si₂₈ oxide", "family": "amorphous oxide semiconductors", "design": {"base": "Zn", "second": "In", "second_percent": 35, "third": "Si", "third_percent": 28, "fourth": null, "fourth_percent": 0}, "nominal_atomic_percent": {"In": 14.26, "O": 59.27, "Si": 11.41, "Zn": 15.07}, "method": "One cell of this glass, which learned potentials quenched from the melt and DFT then relaxed. One cell's values scatter about the glass's. Springs kept the hot anions from pairing. So fast a quench leaves more disorder than a real glass has, and the composition may really crystallise or unmix. VASP then calculated the cells in r²SCAN+rVV10 at one k-point, without spin. A cell counts as relaxed if no force is over 0.15 eV/Å. A learned potential proposes how the ions follow a strain or a field, and directions in which it slides are pinned. That can leave one cell's modulus a fifth too high. The moduli are Voigt's averages, an upper bound. Neighbours are counted within 1.32 times the cation's usual distance to its three nearest anions, and their means are over the cations. The mean bond length averages each kind of bond's median. The formation energy is from the elements' crystals and molecules, whose runs had their own cutoff and k-meshes, with no correction. The electrons' responses are plain r²SCAN's. The spectrum is of independent electrons on a finer mesh, with the empty bands raised by HSE06's shift. Tauc's line is fitted where α is 30,000 to 200,000 per cm, and no gap is given where it ends well below the cells' lowest transitions. The index is at 633 nm, from ε∞ in a finite field, with that spectrum's dispersion.", "check_against_measurements": {"summary": "Against measurements on dense films and bulk glasses of oxides and oxynitrides, this method's mean error, and its root-mean-square error in a change, were: density 1% low and 5% (45 cases); Young's modulus 18% low and 21% (29 cases); index 1% high and 3% (34 cases); dielectric constant κ 3% low and 37% (76 cases); Tauc gap 13% low and 23% (31 cases, and 1 with no value). Over amorphous materials of all sorts, they were 1% high and 2% for 50 bond lengths, and 1% high and 13% for 53 coordination numbers. No formation energy or thermal conductivity was compared.", "properties": {"density": {"bar": "met", "least_change_taken_as_resolved": "12%"}, "Young's modulus": {"bar": "missed, with an error in a change of 21% (23% among films), against a bar of 11% and 64% for predicting no change", "least_change_taken_as_resolved": "26%"}, "refractive index": {"bar": "missed, with an error in a change of 4.1% among films, against a bar of 3.5% and 19% for predicting no change", "least_change_taken_as_resolved": "7%"}, "dielectric constant κ": {"bar": "missed, with an error in a change of 37% (45% among films), against a bar of 15% and 90% for predicting no change", "least_change_taken_as_resolved": "57%"}, "mean bond length": {"bar": "missed, with an error in a change of 2.7% among films, against a bar of 2% and 22% for predicting no change", "least_change_taken_as_resolved": "4%"}, "mean coordination number": {"bar": "missed, with an error in a change of 13% (15% among films), against a bar of 10% and 69% for predicting no change", "least_change_taken_as_resolved": "17%"}}}, "atoms_in_the_cell": {"In": 14, "O": 57, "Si": 11, "Zn": 14}, "density_g_per_cm3": 5.159, "youngs_modulus_gpa": 99.225, "mean_coordination": 4.641, "mean_bond_length_angstrom": 1.969, "formation_energy_ev_per_atom": -2.117, "bulk_modulus_gpa": 96.1, "shear_modulus_gpa": 37.361, "failures": [], "structure_from_the_learned_potential": {"cubic_cell_side_angstrom": 10.689, "positions_angstrom": {"In": [[3.107, 0.018, 4.996], [9.574, 3.665, 7.603], [0.324, 1.007, 8.449], [4.015, 0.538, 7.996], [1.258, 2.061, 2.421], [4.067, 8.27, 2.24], [6.423, 5.994, 0.241], [5.566, 8.666, 5.627], [0.937, 8.419, 0.946], [8.729, 8.946, 8.733], [5.02, 3.2, 6.621], [4.525, 2.683, 10.581], [6.048, 9.625, 10.253], [2.714, 5.131, 1.461]], "O": [[9.651, 10.039, 4.83], [4.519, 7.025, 6.948], [3.461, 4.57, 7.274], [7.839, 4.581, 6.486], [3.434, 1.746, 6.312], [4.142, 9.781, 6.582], [6.321, 3.814, 0.32], [8.348, 6.547, 4.934], [10.579, 6.836, 0.07], [4.837, 8.359, 9.171], [2.549, 6.284, 5.413], [4.433, 0.342, 10.172], [1.202, 0.263, 5.908], [8.742, 3.531, 1.045], [2.258, 7.087, 1.99], [8.265, 9.769, 2.51], [9.465, 1.685, 7.179], [7.986, 2.935, 9.129], [5.109, 1.817, 1.817], [10.487, 1.664, 10.33], [5.569, 7.562, 3.894], [4.876, 6.305, 1.609], [5.227, 2.306, 4.383], [2.622, 9.548, 0.783], [7.397, 7.913, 10.207], [10.221, 9.816, 7.542], [0.41, 5.9, 3.761], [2.166, 0.136, 9.094], [7.606, 1.561, 3.632], [6.817, 7.941, 7.285], [9.51, 7.03, 8.247], [10.45, 0.557, 2.469], [6.033, 5.902, 8.88], [5.008, 2.302, 8.547], [3.876, 3.969, 2.805], [10.042, 4.718, 9.364], [8.003, 6.765, 1.978], [6.968, 4.523, 3.735], [7.307, 10.416, 8.796], [0.672, 8.269, 5.715], [1.073, 3.237, 4.443], [0.982, 3.92, 1.617], [7.514, 1.293, 0.525], [2.982, 9.015, 3.844], [4.956, 4.975, 5.35], [3.274, 4.33, 10.341], [1.096, 2.952, 7.915], [6.014, 10.445, 4.548], [2.987, 1.472, 3.431], [9.303, 4.081, 4.279], [1.346, 6.239, 8.566], [0.028, 4.972, 6.23], [2.519, 1.587, 0.676], [10.528, 8.559, 2.8], [5.735, 9.415, 1.621], [9.894, 9.411, 10.628], [6.651, 1.788, 6.305]], "Si": [[2.833, 0.21, 10.605], [7.651, 2.874, 0.008], [0.167, 4.567, 4.648], [8.005, 4.95, 4.888], [9.721, 9.971, 3.212], [6.487, 1.287, 4.773], [5.542, 7.284, 8.23], [3.814, 5.736, 6.211], [10.567, 6.24, 9.252], [4.283, 2.425, 3.062], [0.093, 9.753, 6.0]], "Zn": [[2.224, 4.351, 8.733], [8.104, 6.489, 6.979], [7.678, 1.387, 7.934], [1.66, 2.493, 6.127], [10.521, 3.522, 0.152], [1.685, 7.531, 4.059], [8.13, 3.208, 2.806], [8.886, 7.903, 0.737], [9.359, 0.498, 0.603], [5.304, 5.489, 3.44], [6.982, 8.266, 2.773], [6.631, 0.49, 2.156], [9.472, 6.799, 3.288], [1.045, 6.649, 6.688]]}}, "structure_relaxed_by_dft": {"cubic_cell_side_angstrom": 10.641, "positions_angstrom": {"In": [[3.047, 0.023, 5.031], [9.624, 3.606, 7.517], [0.428, 0.942, 8.223], [4.098, 0.566, 7.948], [1.294, 2.066, 2.432], [4.018, 8.292, 2.23], [6.439, 5.994, 0.356], [5.607, 8.638, 5.636], [0.946, 8.387, 0.847], [8.619, 8.853, 8.644], [5.104, 3.201, 6.57], [4.535, 2.718, 10.539], [6.017, 9.596, 10.236], [2.73, 5.144, 1.474]], "O": [[9.625, 10.016, 4.751], [4.189, 6.905, 7.181], [3.234, 4.4, 7.049], [7.807, 4.548, 6.465], [3.485, 1.734, 6.269], [4.153, 9.704, 6.584], [6.352, 3.823, 0.325], [8.281, 6.612, 4.844], [10.496, 6.775, 0.101], [4.707, 8.217, 9.39], [2.553, 6.26, 5.28], [4.452, 0.389, 10.124], [1.197, 0.164, 6.02], [8.779, 3.423, 1.028], [2.243, 7.102, 1.938], [8.234, 9.704, 2.439], [9.443, 1.638, 7.082], [7.962, 2.94, 9.041], [5.127, 1.861, 1.811], [10.491, 1.593, 10.119], [5.471, 7.559, 3.906], [4.819, 6.291, 1.625], [5.27, 2.297, 4.379], [2.604, 9.566, 0.783], [7.35, 7.89, 10.17], [10.087, 9.679, 7.468], [0.413, 5.869, 3.66], [2.226, 0.135, 9.004], [7.634, 1.562, 3.588], [6.588, 7.812, 7.323], [9.309, 6.884, 8.273], [10.42, 0.569, 2.386], [6.035, 5.857, 8.877], [5.002, 2.382, 8.504], [3.863, 3.983, 2.874], [10.01, 4.639, 9.32], [7.909, 6.723, 1.934], [6.93, 4.525, 3.746], [7.152, 10.307, 8.64], [0.607, 8.169, 5.614], [1.118, 3.245, 4.397], [1.026, 3.9, 1.567], [7.475, 1.245, 0.432], [2.894, 9.05, 3.795], [5.043, 5.062, 5.474], [3.321, 4.396, 10.278], [1.12, 2.949, 7.894], [6.104, 10.367, 4.552], [3.018, 1.457, 3.424], [9.254, 4.097, 4.283], [1.288, 6.253, 8.524], [0.097, 4.936, 6.174], [2.537, 1.645, 0.641], [10.486, 8.525, 2.718], [5.704, 9.405, 1.646], [9.854, 9.354, 10.497], [6.682, 1.762, 6.289]], "Si": [[2.838, 0.253, 10.53], [7.654, 2.851, 10.618], [0.18, 4.561, 4.578], [7.97, 5.033, 4.889], [9.693, 9.94, 3.136], [6.542, 1.272, 4.753], [5.322, 7.231, 8.306], [3.728, 5.7, 6.191], [10.463, 6.185, 9.234], [4.299, 2.432, 3.075], [0.051, 9.647, 5.951]], "Zn": [[2.203, 4.367, 8.737], [7.628, 6.064, 7.616], [7.708, 1.338, 7.914], [1.943, 2.902, 6.141], [10.571, 3.407, 0.089], [1.645, 7.516, 3.97], [8.119, 3.252, 2.799], [8.834, 7.934, 0.767], [9.364, 0.506, 0.506], [5.287, 5.512, 3.474], [6.929, 8.233, 2.814], [6.646, 0.516, 2.127], [9.418, 6.804, 3.266], [1.031, 6.634, 6.637]]}}, "run_times": ["melt and quench on the learned potential PET-MAD-S 1.6 (with VASP's single points, to correct its pressure), 6 runs (96 to 101 atoms): 2,127 to 3,896 s each on 16 vCPUs (AMD EPYC, Intel Xeon).", "r²SCAN+rVV10 relaxation in VASP, 6 runs (96 to 101 atoms): 669 to 4,678 s each on 16 vCPUs (AMD EPYC, Intel Xeon).", "r²SCAN response to a field in VASP, 4 runs (98 to 101 atoms): 1,625 to 2,497 s each on 16 vCPUs (AMD EPYC).", "r²SCAN+rVV10 force constants in VASP, 4 runs (98 to 101 atoms): 1,320 to 2,092 s each on 16 vCPUs (AMD EPYC).", "r²SCAN+rVV10 elastic constants in VASP, 6 runs (96 to 101 atoms): 1,928 to 3,823 s each on 16 vCPUs (AMD EPYC).", "HSE06 levels in VASP, 4 runs (98 to 101 atoms): 185 to 373 s each on 16 vCPUs (AMD EPYC).", "r²SCAN optical spectrum in VASP, 4 runs (98 to 101 atoms): 1,553 to 2,194 s each on 16 vCPUs (AMD EPYC)."]}